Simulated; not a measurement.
{"formula": "Na6CdO4", "space_group": "P4_2/nmc", "property": "phonon spectrum", "method": {"name": "harmonic phonons by finite displacements in r²SCAN", "program": "The DFT code for the forces and phonopy 4.13 for the interpolation, with our own scripts for the force constants and sums", "known_error": "In our tests of r²SCAN on insulators without moments, the highest optical frequency at Γ, without any longitudinal shift, was typically 1.3% from the measured one (91 crystals) and the entropy at 298 K 1.2% (62), with nine in ten within about 6 and 4%, but one soft polar mode was 30% too low."}, "notes": ["The force constants are from frozen waves at 6 distinct wavevectors, on a superlattice that is at least 10 Å across.", "The LO–TO splitting is from Born charges and ε∞ found by perturbation theory with r²SCAN.", "The optical frequencies at Γ are without the shift of the longitudinal modes.", "The sums over the modes are given whether or not the crystal survives to each temperature, and leave out anharmonicity and thermal expansion.", "An instability between the calculated wavevectors could be missed, as could a weak one to a uniform strain.", "The Debye temperature is that of a Debye spectrum with the same mean frequency, and can lie far from the usual one, which rests on the sound waves.", "The dispersion's lines are in the reciprocal axes of the conventional cell, and run from Γ up to the wave that doubles the primitive cell. A point with * is interpolated, which is least sure for the lowest branches, and can make a real mode imaginary. At ζ = 0 the longitudinal modes have their shift for that direction.", "The remaining notes are on the crystal's structure and ground state.", "The gap of an oxide of Zn, Cd, In or tetravalent Sn in r²SCAN is often half the real one."], "caution": "The crystal's structure or ground state is in some doubt; see the notes after the results.", "structure": {"origin_choice": 2, "cell": {"a": 7.598, "c": 5.471}, "sites": [["Na", "4d", 0.25, 0.25, 0.187], ["Na", "8f", 0.5345, 0.4655, 0.25], ["Cd", "2a", 0.75, 0.25, 0.75], ["O", "8g", 0.25, 0.0083, 0.449]], "relaxed_in": "r²SCAN", "starting_structure": "a calculated one from the Alexandria database"}, "values": {"has_imaginary_modes": false, "highest_frequency_cm-1": 496, "optical_frequencies_at_gamma_cm-1": [87, 104, 104, 118, 122, 122, 128, 132, 135, 135, 148, 150, 152, 152, 156, 165, 165, 169, 179, 179, 190, 198, 204, 204, 210, 220, 227, 227, 238, 238, 249, 249, 260, 271, 271, 273, 276, 276, 292, 294, 297, 307, 307, 307, 307, 307, 308, 316, 316, 321, 329, 349, 350, 363, 363, 395, 407, 407, 411, 411, 455, 477, 491], "highest_longitudinal_frequency_at_gamma_cm-1": 494, "frequencies_at_zone_boundary_cm-1": {"X": [63, 63, 65, 65, 103, 103, 113, 113, 124, 124, 128, 128, 144, 144, 158, 158, 159, 159, 169, 169, 171, 171, 185, 185, 186, 186, 216, 216, 225, 225, 232, 232, 244, 244, 258, 258, 274, 274, 280, 280, 281, 281, 295, 295, 298, 298, 307, 307, 315, 315, 319, 319, 331, 331, 359, 359, 364, 364, 402, 402, 409, 409, 470, 470, 492, 492], "M": [72, 72, 83, 83, 102, 102, 103, 103, 113, 113, 125, 125, 142, 142, 153, 153, 161, 161, 174, 174, 189, 189, 190, 190, 204, 204, 209, 209, 217, 217, 233, 233, 251, 251, 253, 253, 257, 257, 278, 278, 290, 290, 301, 301, 302, 302, 303, 303, 306, 306, 325, 325, 325, 325, 354, 354, 372, 372, 391, 391, 418, 418, 474, 474, 495, 495], "R": [75, 75, 79, 79, 110, 110, 125, 125, 130, 130, 136, 136, 157, 157, 163, 163, 166, 166, 181, 181, 182, 182, 194, 194, 199, 199, 213, 213, 215, 215, 223, 223, 236, 236, 246, 246, 263, 263, 270, 270, 281, 281, 283, 283, 303, 303, 305, 305, 314, 314, 314, 314, 338, 338, 341, 341, 366, 366, 410, 410, 421, 421, 442, 442, 490, 490], "Z": [80, 80, 83, 83, 83, 83, 119, 119, 125, 125, 127, 127, 157, 157, 162, 162, 175, 175, 186, 186, 186, 186, 188, 188, 194, 194, 211, 211, 219, 219, 225, 225, 242, 242, 243, 243, 278, 278, 278, 278, 279, 279, 281, 281, 289, 289, 308, 308, 311, 311, 317, 317, 320, 320, 350, 350, 374, 374, 407, 407, 415, 415, 439, 439, 494, 494], "A": [80, 80, 99, 99, 99, 99, 119, 119, 127, 127, 156, 156, 157, 157, 157, 157, 161, 161, 175, 175, 188, 188, 188, 188, 204, 204, 210, 210, 210, 210, 231, 231, 240, 240, 249, 249, 249, 249, 273, 273, 281, 281, 299, 299, 299, 299, 299, 299, 309, 309, 327, 327, 339, 339, 339, 339, 363, 363, 391, 391, 444, 444, 444, 444, 486, 486]}, "dispersion_cm-1": {"(ζ, 0, 0)": {"ζ = 0": [0, 0, 0, 87, 104, 104, 118, 122, 125, 128, 132, 135, 136, 148, 150, 152, 152, 156, 165, 165, 169, 179, 179, 190, 198, 204, 204, 210, 220, 227, 230, 238, 238, 249, 249, 260, 271, 271, 273, 276, 285, 292, 294, 297, 307, 307, 307, 307, 308, 315, 316, 321, 329, 349, 350, 359, 363, 363, 395, 407, 407, 411, 455, 477, 491, 492], "ζ = 1/4*": [34, 34, 60, 84, 88, 108, 116, 119, 122, 128, 129, 134, 135, 151, 154, 154, 157, 159, 160, 168, 172, 176, 182, 190, 190, 202, 205, 212, 221, 226, 230, 235, 242, 246, 251, 262, 272, 274, 275, 275, 291, 293, 295, 295, 296, 302, 307, 308, 308, 311, 321, 324, 329, 338, 358, 358, 363, 364, 397, 406, 408, 410, 460, 475, 492, 492], "ζ = 1/2": [63, 63, 65, 65, 103, 103, 113, 113, 124, 124, 128, 128, 144, 144, 158, 158, 159, 159, 169, 169, 171, 171, 185, 185, 186, 186, 216, 216, 225, 225, 232, 232, 244, 244, 258, 258, 274, 274, 280, 280, 281, 281, 295, 295, 298, 298, 307, 307, 315, 315, 319, 319, 331, 331, 359, 359, 364, 364, 402, 402, 409, 409, 470, 470, 492, 492]}, "(ζ, ζ, 0)": {"ζ = 0": [0, 0, 0, 87, 104, 104, 118, 122, 125, 128, 132, 135, 136, 148, 150, 152, 152, 156, 165, 165, 169, 179, 179, 190, 198, 204, 204, 210, 220, 227, 230, 238, 238, 249, 249, 260, 271, 271, 273, 276, 285, 292, 294, 297, 307, 307, 307, 307, 308, 315, 316, 321, 329, 349, 350, 359, 363, 363, 395, 407, 407, 411, 455, 477, 491, 492], "ζ = 1/4*": [47, 49, 80, 82, 88, 102, 113, 114, 120, 125, 128, 132, 135, 145, 151, 154, 158, 164, 166, 173, 174, 176, 182, 190, 201, 204, 204, 205, 220, 228, 231, 235, 242, 245, 254, 258, 269, 274, 278, 279, 281, 291, 294, 294, 296, 305, 306, 308, 312, 314, 317, 326, 328, 332, 355, 357, 363, 370, 391, 400, 412, 416, 465, 475, 492, 493], "ζ = 1/2": [72, 72, 83, 83, 102, 102, 103, 103, 113, 113, 125, 125, 142, 142, 153, 153, 161, 161, 174, 174, 189, 189, 190, 190, 204, 204, 209, 209, 217, 217, 233, 233, 251, 251, 253, 253, 257, 257, 278, 278, 290, 290, 301, 301, 302, 302, 303, 303, 306, 306, 325, 325, 325, 325, 354, 354, 372, 372, 391, 391, 418, 418, 474, 474, 495, 495]}, "(0, 0, ζ)": {"ζ = 0": [0, 0, 0, 87, 104, 104, 118, 122, 122, 128, 132, 135, 135, 148, 150, 152, 152, 160, 165, 165, 169, 179, 179, 190, 198, 204, 204, 210, 220, 227, 227, 238, 241, 249, 249, 260, 271, 271, 273, 276, 276, 292, 294, 297, 307, 307, 307, 307, 307, 308, 316, 316, 329, 349, 350, 363, 363, 395, 407, 407, 411, 411, 412, 477, 491, 494], "ζ = 1/4*": [46, 46, 71, 84, 100, 100, 121, 122, 124, 124, 128, 133, 133, 151, 151, 163, 163, 163, 164, 178, 181, 182, 182, 191, 205, 207, 210, 210, 210, 220, 220, 241, 249, 249, 250, 253, 268, 268, 269, 275, 283, 283, 285, 290, 299, 299, 303, 309, 311, 311, 312, 312, 323, 341, 356, 356, 364, 400, 407, 407, 409, 413, 413, 464, 491, 496], "ζ = 1/2": [80, 80, 83, 83, 83, 83, 119, 119, 125, 125, 127, 127, 157, 157, 162, 162, 175, 175, 186, 186, 186, 186, 188, 188, 194, 194, 211, 211, 219, 219, 225, 225, 242, 242, 243, 243, 278, 278, 278, 278, 279, 279, 281, 281, 289, 289, 308, 308, 311, 311, 317, 317, 320, 320, 350, 350, 374, 374, 407, 407, 415, 415, 439, 439, 494, 494]}}, "density_of_states": {"bin_width_cm-1": 25, "percent_of_modes": [0, 0, 2, 4, 6, 7, 10, 8, 8, 6, 7, 10, 9, 4, 5, 2, 4, 2, 2, 3]}, "mean_frequency_cm-1": 247, "mean_frequency_by_element_cm-1": {"Na": 214, "Cd": 121, "O": 328}, "debye_temperature_of_the_mean_frequency_K": 474, "widest_gap_cm-1": 9, "branch_groups": [{"branches": 64, "range_cm-1": [0, 477], "kinetic_energy_percent": {"Na": 56, "O": 35}}, {"branches": 2, "range_cm-1": [486, 496], "kinetic_energy_percent": {"O": 90}}], "zero_point_energy_meV_per_atom": 45.9, "vibrational_free_energy_meV_per_atom": {"50 K": 46, "100 K": 44, "200 K": 32, "298 K": 10, "600 K": -96, "1000 K": -294}, "vibrational_entropy_J_per_K_mol_atoms": {"50 K": 1.5, "100 K": 6.2, "200 K": 16.7, "298 K": 24.9, "600 K": 41.2, "1000 K": 53.6}, "isochoric_heat_capacity_J_per_K_mol_atoms": {"50 K": 3.6, "100 K": 10.9, "200 K": 19.0, "298 K": 21.9, "600 K": 24.1, "1000 K": 24.6}, "isochoric_specific_heat_at_298_K_J_per_g_K": 0.765, "mean_on_site_force_constant_N_per_m": {"Na": 70, "Cd": 133, "O": 110}, "rms_displacement_along_one_axis_at_298_K_Å": {"Na": 0.109, "Cd": 0.091, "O": 0.095}, "rms_displacement_along_one_axis_at_0_K_Å": {"Na": 0.063, "Cd": 0.04, "O": 0.061}, "rms_displacement_by_axis_at_298_K_Å": {"Na": {"c": 0.106, "perpendicular to c": 0.11}, "Cd": {"c": 0.103, "perpendicular to c": 0.085}, "O": {"c": 0.095, "perpendicular to c": 0.094}}}, "ground_state": {"method": "r²SCAN", "program": "dft", "energy_above_hull_meV_per_atom": 0, "magnetic_order": "none"}, "notes_on_the_results": {"notes": ["The zone's boundary is listed only where a wave doubles the cell. The softest mode there has 49% of its kinetic energy on Cd, 35% on Na and 16% on O, and moves the atoms mostly perpendicular to c. Cd moves furthest.", "The remaining notes are on the crystal's structure and ground state.", "Learned potentials relaxed some other structures of this formula and put them higher, and DFT didn't calculate them, so one may still be lower."]}, "run_times": {"this_property": ["r²SCAN single point (22 atoms, 64 k-points): 34 s on 4 vCPUs (Intel Xeon).", "r²SCAN single point, 47 runs: from 6 s (22 atoms, 64 k-points) to 54 s (44 atoms, 32 k-points) on 16 vCPUs, summing to 20 min.", "r²SCAN DFPT permittivity and Born charges with their ground state (22 atoms, 48 k-points, further k-points of its own for the field's response): 70 s on 16 vCPUs (Intel Xeon).", "phonopy, phonon spectrum and thermal properties from given force constants (22 atoms): 5 s on 4 vCPUs (Intel Xeon).", "phonopy, phonon density of states from given force constants (22 atoms): 3 s on 4 vCPUs (Intel Xeon).", "phonopy, phonon dispersion from given force constants (22 atoms): 2 s on 4 vCPUs (Intel Xeon).", "Together these used 5.8 vCPU-hours."]}}